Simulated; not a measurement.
{"formula": "InGaP2", "space_group": "P-4m2", "property": "point defect", "of": {"defect": "In on Ga's site"}, "method": {"name": "r²SCAN supercell at one k-point, searched from several starting structures in PBEsol, corrected for its size, and set against HSE06's band edges, with the energies of the states that are stable or nearly so from a larger supercell of 96 atoms", "program": "VASP 6.6.1, with our DFT code for the band edges and the permittivity, and pydefect 0.10.1 for the correction", "known_error": "This sort of defect wasn't checked systematically, but donors' levels deeper than 0.1 eV were 0.4 eV from measured ones on average, and anion vacancies' 0.6 eV; formation energies were 0.5 eV off for Schottky and Frenkel pairs, nearly all in halides, and a like calculation of neutral oxygen vacancies was 0.8 eV off; those tests had no larger supercell."}, "notes": ["Charges from +2 to −2 were calculated, in a supercell of 48 atoms whose images lie 10.6 Å apart. There, at one mean-value k-point, away from Γ, VASP relaxed 16 defect structures with PBEsol, and then, with r²SCAN, the best at each charge that the defect held. A relaxation stops, often at its first step in the second functional, once it is predicted to gain under 4 meV more in the first or 8 meV in the second, and that gain is counted. One that runs out of steps may have up to 50 meV left. The size correction (after Kumagai and Oba) uses a static permittivity of 12.2 to 12.3 by axis.", "An electron that might trap itself beside it wasn't sought. Only the nearest neighbours are listed, so longer bonds may be left out.", "The remaining notes are on the crystal's structure and ground state.", "The gap in r²SCAN is typically 20 to 30% too narrow, by our tests."], "caution": "Some of these results are doubtful; see the notes after them.", "values": {"host_band_gap_eV": 1.75, "stable_charges": [0], "transition_levels": [], "formation_energy_with_fermi_level_at_valence_band_top_eV": {"0": -0.06}, "formation_energy_with_fermi_level_in_mid_gap_eV": -0.06, "growth_for_these_energies": {"favours_the_defect": "most", "chemical_potentials_from_elements_at_0_K_eV": {"In": 0.0, "Ga": -0.3}, "in_equilibrium_with": ["the phases into which the crystal would decompose, in its place", "solid InP from the Materials Project"]}}, "structure": {"cell": {"a": 4.002, "c": 5.718}, "sites": [["In", "1a", 0, 0, 0], ["Ga", "1c", 0.5, 0.5, 0.5], ["P", "2g", 0, 0.5, 0.2714]], "relaxed_in": "r²SCAN", "starting_structure": "an ordered model of a disordered alloy, made by putting other elements into a structure from the Materials Project or the Crystallography Open Database and relaxing it with the learned potential PET-OMat"}, "ground_state": {"method": "r²SCAN", "program": "our DFT code", "energy_above_hull_meV_per_atom": 29, "magnetic_order": "none"}, "notes_on_the_results": {"notes": ["Aligned by the mean electrostatic potential, HSE06's valence-band top lies 0.25 eV below r²SCAN's, and its conduction-band bottom 0.15 eV above r²SCAN's, whose gap is 1.35 eV with the supercell's settings. Unless it is said below, a deep level stays put while those edges move, so its depth changes by that edge's shift.", "With r²SCAN, VASP also relaxed the states that are stable or nearly so in a larger supercell, of 96 atoms whose images lie 14.0 Å apart, and corrected them likewise. That changed their energies by −0.01 eV at 0. The results include those changes, while the structures and any other state's energy are the first cell's. Counting from the valence-band top, the first cell alone gave no level in the gap.", "The defect is neutral at every Fermi level, with no level in the gap.", "At a charge of 0, it has 4 P at 2.54 Å, where Ga had 4 P at 2.39 Å.", "These energies put the crystal 29 meV per atom above its competing phases of other formulas, which is within the functional's error, so it is taken as level with them, which narrows the chemical potentials' range or fixes them.", "With the Fermi level at the valence-band top, the formation energy is 1.87 eV at a charge of +2. By these runs that charge is never stable, and in a larger cell the defect may not keep it.", "When neutral it costs about nothing, so it mixes freely with the host.", "The remaining notes are on the crystal's structure and ground state.", "Another structure of this formula, one from Alexandria in space group I-42d, lies 17 meV per atom below the crystal."]}, "run_times": {"this_property": ["Our DFT code, r²SCAN single point (4 atoms, 96 k-points): 8 s on 4 vCPUs (Intel Xeon Platinum 8488C).", "Our DFT code, HSE06 single point with band energies (4 atoms, 245 k-points, bands at 1 k-point): 27 s on 16 vCPUs (AMD EPYC).", "Our DFT code, r²SCAN single point with band energies (4 atoms, 245 k-points, bands at 4 k-points): 6 s on 4 vCPUs (AMD EPYC).", "Our DFT code, r²SCAN DFPT Γ-point phonons, permittivity and Born charges with their ground state (4 atoms, 256 k-points, 864-point k-mesh for the density and further k-points of its own for the field's response): 58 s on 4 vCPUs (Intel Xeon 6975P-C).", "pydefect, finite-size charge corrections, 15 runs: 2 s each on 4 vCPUs (AMD EPYC), summing to 30 s.", "Its runs, timed or not, include those on the perfect crystal, and any on an element, but not those behind its hull of competing phases."]}}